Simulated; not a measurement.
{"formula": "Mg3Mn2O8", "space_group": "Cmce", "property": "electric field gradients and quadrupole couplings", "method": {"name": "r²SCAN+U (U = 1.7 eV on Mn)", "program": "dft", "known_error": "In our tests on 74 crystals, none a known magnet or with a U, 83 quadrupole couplings lay typically 10% from the measured ones, but small ones can be far off, and in four salts with nearly degenerate d orbitals Fe's Mössbauer splittings were mostly 1.6 to 3 times too large."}, "notes": ["The gradients are for atoms at rest. Vzz is the tensor's principal value of largest size. A coupling is the size of eQVzz/h, for the isotope's tabulated quadrupole moment Q (Stone, IAEA, INDC(NDS)-0833, 2021). A site's number counts its element's sites in the structure's order.", "The gradients are those of the magnetic state, whose order, uneven filling of the orbitals or slight distortion can give a site a gradient or an asymmetry that the structure's symmetry forbids. Where it makes a site's atoms differ, the largest is given. An NQR line leaves out the hyperfine field of that order, which would split it.", "The remaining notes are on the crystal's structure and ground state.", "In our tests on oxides, the gap in r²SCAN with a U missed measured ones by 0.5 eV on average, and was about as often too wide as too narrow.", "r²SCAN+U can choose the wrong magnetic order, or give one to a crystal that really has none."], "caution": "The crystal's structure or ground state is in some doubt; see the notes after the results.", "structure": {"cell": {"a": 6.03, "b": 11.301, "c": 8.221}, "sites": [["Mg", "4a", 0, 0, 0], ["Mg", "8e", 0.25, 0.1367, 0.25], ["Mn", "8f", 0, 0.12, 0.6202], ["O", "8f", 0, 0.0039, 0.2472], ["O", "8f", 0, 0.2467, 0.7281], ["O", "16g", 0.2278, 0.1187, 0.5029]], "relaxed_in": "r²SCAN+U (U = 1.7 eV on Mn)", "starting_structure": "a guess, made by putting other elements into another crystal's structure, and relaxing or resizing it with learned potentials"}, "values": {"sites": {"Mg1": {"Vzz_1e21_V_per_m2": 1.74, "asymmetry": 0.63, "isotope": "25Mg", "quadrupole_coupling_size_MHz": 8.36, "highest_NQR_line_MHz": 2.35}, "Mg2": {"Vzz_1e21_V_per_m2": 0.43, "asymmetry": 0.05, "isotope": "25Mg", "quadrupole_coupling_size_MHz": 2.06, "highest_NQR_line_MHz": 0.618}, "Mn": {"Vzz_1e21_V_per_m2": -0.55, "asymmetry": 0.62, "Vzz_axis": "at 80° to its shortest bond (to O)", "isotope": "55Mn", "quadrupole_coupling_size_MHz": 4.4, "highest_NQR_line_MHz": 1.24}, "O1": {"Vzz_1e21_V_per_m2": 9.38, "asymmetry": 0.1, "isotope": "17O", "quadrupole_coupling_size_MHz": 5.81, "highest_NQR_line_MHz": 1.74}, "O2": {"Vzz_1e21_V_per_m2": 8.65, "asymmetry": 0.04, "isotope": "17O", "quadrupole_coupling_size_MHz": 5.35, "highest_NQR_line_MHz": 1.6}, "O3": {"Vzz_1e21_V_per_m2": 9.04, "asymmetry": 0.12, "isotope": "17O", "quadrupole_coupling_size_MHz": 5.6, "highest_NQR_line_MHz": 1.67}}}, "ground_state": {"method": "r²SCAN+U", "program": "dft", "energy_above_hull_meV_per_atom": 205, "magnetic_order": "antiferromagnetic"}, "notes_on_the_results": {"notes": ["By Löwdin's projections, Mn's d orbitals hold 5.03 electrons, and dxy + dx²−y² − (dxz + dyz)/2 − dz² is 0.00, with z along the axis of Vzz. These counts move charge from anions to cations, so they compare only between sites with like neighbours, and to about 0.03 electron. A positive imbalance makes Vzz more positive, but uneven p orbitals, which aren't counted, often outweigh it.", "The remaining notes are on the crystal's structure and ground state.", "The electrons with a U may settle in several states, and this is the lowest that a search found in this cell."]}, "run_times": {"this_property": ["r²SCAN+U single point with electric field gradients (52 atoms, 72 k-points, spin-polarised): 67 s on 16 vCPUs (AMD EPYC).", "r²SCAN+U single point (52 atoms, 72 k-points, spin-polarised): 98 s on 16 vCPUs (AMD EPYC).", "Together these used 44 vCPU-minutes."]}}